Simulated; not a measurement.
{"formula": "Rb2Cu2ThS4", "space_group": "C2/m", "property": "Bader charges", "method": {"name": "r²SCAN, with Bader's analysis of the density", "program": "our DFT code", "known_error": "In our tests on over 100 crystals, our DFT code's and VASP's mean charges of an element differed by 0.01 e in the median, and by about 0.3 e at most, in perchlorates, where our DFT code's match a calculation with all the electrons."}, "notes": ["Sites are numbered by element in the order of the structure's list, and are given only where an element's atoms differ by 0.05 e or more.", "A Bader charge is not an oxidation state: in a salt it's usually smaller, and in an alloy it also counts how the atoms share the space.", "Our own script averages the atoms' charges, and gives any maximum of the density on a bond between two like atoms of a non-metal or metalloid to those atoms.", "The values leave out spin–orbit coupling.", "The remaining notes are on the crystal's structure and ground state.", "r²SCAN puts Cu's and Ag's filled d levels too high, so such a compound's gap is typically 0.6 to 1.1 eV too narrow, and can close."], "structure": {"cell": {"a": 14.662, "b": 4.051, "c": 7.853, "beta": 109.49}, "sites": [["Rb", "4i", 0.1388, 0, 0.5643], ["Cu", "4i", 0.3201, 0, 0.0143], ["Th", "2a", 0, 0, 0], ["S", "4i", 0.2002, 0, 0.1607], ["S", "4i", 0.4764, 0, 0.2294]], "relaxed_in": "r²SCAN", "starting_structure": "a calculated one from the Alexandria database"}, "values": {"mean_charges_e": {"Rb": 0.81, "Cu": 0.45, "Th": 2.3, "S": -1.21}, "charges_of_unlike_sites_e": {"S1": -1.16, "S2": -1.25}, "mean_basin_volumes_Å3": {"Rb": 27.5, "Cu": 13.6, "Th": 20.4, "S": 29.3}}, "ground_state": {"method": "r²SCAN", "program": "our DFT code", "energy_above_hull_meV_per_atom": 5, "magnetic_order": "none"}, "run_times": {"this_property": ["Our DFT code, r²SCAN single point with Bader charges (9 atoms, 200 k-points): 34 s on 4 vCPUs (Intel Xeon)."]}}